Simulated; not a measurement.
{"formula": "Ca5SeS4", "space_group": "C2/m", "property": "point defect", "of": {"defect": "Mn on Ca's site", "site": ["Ca", "4i", 0.3968, 0, 0.6038]}, "method": {"name": "r²SCAN supercell at one k-point, searched from several starting structures in PBEsol, corrected for its size, and set against HSE06's band edges", "program": "VASP 6.6.1, with our DFT code for the band edges and the permittivity, and pydefect 0.10.1 for the correction", "known_error": "Twenty-nine levels of Ti to Cu, nearly all in tetrahedral semiconductors, were 0.2 eV from measured ones on average, but both in gaps of over 3.5 eV were 0.8 too high; formation energies were 0.5 eV off for Schottky and Frenkel pairs, nearly all in halides, and a like calculation of neutral oxygen vacancies was 0.8 eV off."}, "notes": ["The remaining notes are on the crystal's structure and ground state.", "The gap in r²SCAN is typically 20 to 30% too narrow, by our tests."], "caution": "Some of these results are doubtful; see the notes after them.", "values": {"host_band_gap_eV": 3.23, "stable_charges": [2, 1, 0], "transition_levels": [{"charges": "+2/+1", "above_valence_band_eV": 0.1, "below_conduction_band_eV": 3.13}, {"charges": "+1/0", "above_valence_band_eV": 0.59, "below_conduction_band_eV": 2.64}], "formation_energy_with_fermi_level_at_valence_band_top_eV": {"+2": -0.23, "+1": -0.13, "0": 0.46, "-1": 4.04}, "formation_energy_with_fermi_level_in_mid_gap_eV": 0.46, "growth_for_these_energies": {"favours_the_defect": "most", "chemical_potentials_from_elements_at_0_K_eV": {"Mn": 0.0, "Ca": -2.68}, "in_equilibrium_with": ["the phases into which the crystal would decompose, in its place", "solid CaS from the Materials Project", "solid MnS from the Materials Project"]}, "unpaired_electrons": {"+2": 3, "+1": 4, "0": 5}, "capture_of_a_carrier": {"charge_before": 1, "captures": "electron", "zero_phonon_line_eV": 2.64, "relaxation_energy_eV": null, "mean_phonon_energy_meV": null, "huang_rhys_factor": null, "classical_barrier_to_nonradiative_capture_eV": null, "emission_peak_if_radiative_eV": null, "emission_width_at_300_K_eV": null}}, "structure": {"cell": {"a": 13.471, "b": 4.06, "c": 9.952, "beta": 119.5}, "sites": [["Ca", "2a", 0, 0, 0], ["Ca", "4i", 0.2022, 0, 0.805], ["Ca", "4i", 0.3968, 0, 0.6038], ["Se", "2c", 0, 0, 0.5], ["S", "4i", 0.2004, 0, 0.298], ["S", "4i", 0.4006, 0, 0.0993]], "relaxed_in": "r²SCAN", "starting_structure": "a calculated one from the Alexandria database"}, "ground_state": {"method": "r²SCAN", "program": "our DFT code", "energy_above_hull_meV_per_atom": 6, "magnetic_order": "none"}, "notes_on_the_results": {"notes": ["Charges from +3 to −3 were calculated, in a supercell of 50 atoms whose images lie 10.0 Å apart. There, at one mean-value k-point, away from Γ, VASP relaxed 46 defect structures with PBEsol, and then, with r²SCAN, the best at each charge that the defect held. A relaxation stops, often at its first step in the second functional, once it is predicted to gain under 4 meV more in the first or 8 meV in the second, and that gain is counted. One that runs out of steps may have up to 50 meV left. The size correction (after Kumagai and Oba) uses a static permittivity of 10.9 to 11.0 by axis. Of three sites it is on the one that is lowest at a charge of +3, by 0.04 and 0.14 eV in PBEsol. Its other charges were started only there, and on another site its levels may differ.", "Aligned by the mean electrostatic potential, HSE06's valence-band top lies 0.36 eV below r²SCAN's, and its conduction-band bottom 0.21 eV above r²SCAN's, whose gap is 2.66 eV with the supercell's settings. Unless it is said below, a deep level stays put while those edges move, so its depth changes by that edge's shift.", "No negative state was found to be stable in the gap (though the crossing (0/−1) lies only 0.34 eV inside the conduction band).", "At a charge of +2, with three unpaired electrons and 89% of the atoms' spin on one Mn, it has 4 S at 2.47 to 2.51 Å and 2 Se at 2.62 Å, where Ca had 4 S at 2.84 to 2.89 Å and 2 Se at 2.92 Å. At a charge of +1, with four unpaired electrons and 92% of the atoms' spin on one Mn, it has 4 S at 2.48 to 2.92 Å and 2 Se at 2.63 Å, where Ca had 4 S at 2.84 to 2.89 Å and 2 Se at 2.92 Å. At a charge of 0, with five unpaired electrons and 97% of the atoms' spin on one Mn, it has 4 S at 2.65 to 2.92 Å and 2 Se at 2.83 Å, where Ca had 4 S at 2.84 to 2.89 Å and 2 Se at 2.92 Å.", "These energies put the crystal 6 meV per atom above its competing phases of other formulas, which is within the functional's error, so it is taken as level with them, which narrows the chemical potentials' range or fixes them.", "At a charge of +1 the defect can capture an electron from the conduction-band bottom, which frees 2.64 eV. The energy that the atoms then give to phonons is too sensitive to the small forces that were left on the initial structure, so it isn't given, and nor is what follows from it. Any error in HSE06's gap passes into these energies. Transitions within Mn's own d or f shells weren't calculated.", "Where Mn has a partly filled d or f shell, its levels are less sure, since r²SCAN misplaces such a shell. That near the valence-band top, and at so high a charge, (+2/+1) may not lie in the gap at all, given the error of the correction for the cell's size.", "With the Fermi level at the valence-band top, the formation energy is 2.83 eV at a charge of +3 and 15.04 eV at −3. By these runs those charges are never stable, and in a larger cell the defect may not keep them.", "Elemental Mn is taken as antiferromagnetic, body-centred cubic δ-Mn. That came out below α-Mn, the real form at room temperature, in the collinear magnetic orders that we calculated. With the Fermi level less than 0.13 eV above the valence-band top its energy is below zero, so it would form until it had pushed the Fermi level back.", "At a charge of −1, where it isn't stable, the last carriers may be the band's own, which only so small a cell holds near the defect. The level (+2/+1) lies inside r²SCAN's own valence band, and would leave the gap if it moved with that edge to HSE06's. Only the nearest neighbours are listed, so longer bonds may be left out. HSE06 often makes so wide a gap too narrow, by a few tenths of an eV or, in the widest, by over 2 eV, so levels may lie further from one edge or both than is given, and one just inside the true gap may be missed. The edges' error also passes into the formation energies of charged states, and of those with a shallow or localised carrier."]}, "run_times": {"this_property": ["Our DFT code, r²SCAN single point (10 atoms, 48 k-points): 5 s on 4 vCPUs (AMD EPYC).", "Our DFT code, HSE06 single point with band energies (10 atoms, 54 k-points, bands at 2 k-points): 95 s on 16 vCPUs (AMD EPYC).", "Our DFT code, r²SCAN single point with band energies (10 atoms, 108 k-points, bands at 4 k-points): 15 s on 4 vCPUs (AMD EPYC).", "Our DFT code, r²SCAN DFPT Γ-point phonons, permittivity and Born charges with their ground state (10 atoms, 48 k-points, further k-points of its own for the field's response): 38 s on 16 vCPUs (AMD EPYC).", "pydefect, finite-size charge corrections, 50 runs: 2 to 4 s each on 4 vCPUs (Intel Xeon), summing to 1.9 min.", "Its runs, timed or not, include those on the perfect crystal, and any on an element, but not those behind its hull of competing phases."]}}